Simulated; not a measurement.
{"formula": "MgPdF6", "space_group": "P-31c", "property": "Seebeck coefficient against doping and temperature", "of": {"carriers": "electrons"}, "method": {"name": "Boltzmann equation at a constant relaxation time, on HSE06's bands with spin–orbit coupling, as our own script fitted them to its levels and r²SCAN's", "program": "The DFT code and BoltzTraP2 26.3.1", "known_error": "In our only tests with gaps over 1 eV in r²SCAN, on three oxides and TiCoSb, whose gaps reach 2.2 eV, it fell short of all 14 measured coefficients, typically by a third. Our checks add no k-points between the lines that a note describes, so a value can occasionally be off by several times what they show, above all where many bands cross near an edge, as in a supercell."}, "notes": ["Each mass is that of one parabolic band with as many electrons and the same conductivity or Seebeck coefficient.", "The values without an axis are for grains of all orientations side by side.", "While one sign of carrier conducts, the coefficient depends on how the relaxation time changes with energy, and not on its length. The second set of values has scattering in proportion to the density of states, which in doped crystals missed measurements by more, nearly always falling short, and sometimes had the wrong sign.", "Doping only moves the Fermi level in the static crystal's bands, which is crude at 10²¹ per cm³. Phonon drag and polarons are left out, and whether the crystal can be so doped or so heated isn't calculated.", "The remaining notes are on the crystal's structure and ground state.", "In our tests on compounds of Rh, Ir, Pd, Pt or Au with oxygen or a halogen, the gap in r²SCAN was typically 30 to 50% narrower than HSE06's, which may itself be too wide."], "caution": "Some of these results are doubtful; see the notes after them.", "structure": {"cell": {"a": 4.864, "c": 9.17}, "sites": [["Mg", "2c", "1/3", "2/3", 0.25], ["Pd", "2b", 0, 0, 0], ["F", "12i", 0.0121, 0.3259, 0.1217]], "relaxed_in": "r²SCAN", "starting_structure": "a calculated one from the Alexandria database"}, "values": {"net_doping_per_cm3": [1e+18, 1e+19, 1e+20, 1e+21], "seebeck_coefficient_microvolt_per_K": {"300 K": [-750, -552, -355, -166], "600 K": [-830, -631, -433, -238], "900 K": [-867, -669, -470, -273]}, "seebeck_coefficient_with_scattering_by_density_of_states_microvolt_per_K": {"300 K": [-707, -509, -312, -123], "600 K": [-784, -585, -387, -192], "900 K": [-829, -631, -433, -236]}, "seebeck_coefficient_by_axis_microvolt_per_K": {"a": {"300 K": [-751, -553, -355, -168], "600 K": [-832, -634, -436, -241], "900 K": [-870, -672, -473, -276]}, "c": {"300 K": [-750, -552, -354, -163], "600 K": [-827, -628, -430, -235], "900 K": [-864, -666, -467, -270]}}, "conductivity_over_relaxation_time_1e18_per_ohm_m_s": {"300 K": [0.0091, 0.091, 0.9, 8.3], "600 K": [0.0064, 0.064, 0.64, 6.0], "900 K": [0.0048, 0.048, 0.48, 4.6]}, "conductivity_over_relaxation_time_by_axis_1e18_per_ohm_m_s": {"a": {"300 K": [0.0067, 0.066, 0.66, 6.0], "600 K": [0.0048, 0.048, 0.47, 4.5], "900 K": [0.0036, 0.036, 0.36, 3.5]}, "c": {"300 K": [0.014, 0.14, 1.4, 13], "600 K": [0.0097, 0.097, 0.96, 9.0], "900 K": [0.0071, 0.071, 0.71, 6.8]}}, "fermi_level_above_the_conduction_band_bottom_eV": {"300 K": [-0.17, -0.11, -0.05, 0.02], "600 K": [-0.39, -0.28, -0.16, -0.03], "900 K": [-0.64, -0.46, -0.28, -0.1]}, "conductivity_mass_in_electron_masses": {"300 K": [3.1, 3.1, 3.1, 3.4], "600 K": [4.4, 4.4, 4.4, 4.7], "900 K": [5.9, 5.9, 5.9, 6.2]}, "seebeck_mass_in_electron_masses": {"300 K": [7.3, 7.3, 7.3, 7.1], "600 K": [6.7, 6.7, 6.7, 6.6], "900 K": [6.0, 6.0, 6.0, 5.9]}, "highest_power_factor_over_relaxation_time_1e10_W_per_m_K2_s": {"300 K": 23, "600 K": 34, "900 K": 34}, "doping_at_that_power_factor_per_cm3": {"300 K": 1e+21, "600 K": 1e+21, "900 K": 1e+21}, "seebeck_coefficient_at_that_power_factor_microvolt_per_K": {"300 K": -169, "600 K": -238, "900 K": -273}, "gap_of_these_bands_eV": 4.09}, "ground_state": {"method": "r²SCAN", "program": "dft", "energy_above_hull_meV_per_atom": 8, "magnetic_order": "none"}, "notes_on_the_results": {"notes": ["The bands are r²SCAN's, corrected by a fit to HSE06's own levels at 38 k-points. Near the edges the fit misses a point that is left out of it by about 2 meV, on average.", "The bands have a gap of 4.09 eV, against a gap of 2.32 eV in r²SCAN with spin–orbit coupling.", "Within 0.3 eV of their bottom, the conduction bands have minima at M (3 valleys), at a point near k = (0.33, 0.33, 0.33) (2 valleys, 0.05 eV higher), at Γ (one valley, 0.15 eV higher) and at L (3 valleys, 0.27 eV higher). Here k is in the reciprocal axes of the conventional cell. Valleys with a barrier of under 15 meV between them count as one. Where two bands cross, the interpolation can make the crossing look like a valley.", "The sums count the calculated bands' states within 1.2 eV of the band edges, with BoltzTraP2's limit on the Fermi function's argument (fd._FD_XMAX) set to 60. For the second set, our script finds the mean squared velocity at each energy in bins of 0.005 meV, on up to eight randomly shifted k-meshes.", "BoltzTraP2 interpolated the bands from 287 k-points that symmetry leaves distinct, and misses further points near the edges by about 1 meV. The crystal's lattice planes lie up to 9.2 Å apart, so each k-point near a band edge was put on a line of 16 across the zone, at right angles to those planes. As a check, the sums were repeated with lines of half as many, and with a Fourier series that is smoother from one line to the next, each time with other random shifts. That changes the given tables of Seebeck coefficients and conductivities by 5% or less, with a coefficient's size taken as at least 86 μV/K and at most 500.", "The highest power factor is sought among the dopings of 10¹⁷ to 10²¹ per cm³ that give the coefficient the carriers' own sign, and leave the Fermi level within 0.5 eV of the gap. At 600 and 900 K it is still rising at one of those limits.", "The remaining notes are on the crystal's structure and ground state.", "The crystal lies 8 meV per atom above another structure of this formula, a measured one (COD 1537398) in space group R-3."]}, "run_times": {"this_property": ["r²SCAN+SOC single point with band energies, 4 runs (16 atoms, 75 k-points): from 11 s (bands at 35 k-points) to 17 s (bands at 78 k-points) on 16 vCPUs (Intel Xeon), summing to 53 s.", "Gaussian-process model of a hybrid's correction to the bands, 3 runs: 1 to 2 s each on 4 vCPUs (Intel Xeon), summing to 5 s.", "HSE06+SOC single point with band energies, 3 runs (16 atoms, 32 k-points, light settings): from 2.6 min (bands at 12 k-points) to 5.2 min (bands at 9 k-points) on 16 vCPUs (Intel Xeon), summing to 12 min.", "r²SCAN+SOC single point with band energies, 2 runs (16 atoms, 75 k-points, bands at 91 k-points): 54 to 56 s each on 16 vCPUs (Intel Xeon).", "BoltzTraP2, band interpolation and Boltzmann transport, 3 runs (16 atoms, 10 bands): from 15 s to 17 s (both of those: 287 irreducible k-points) on 4 vCPUs (AMD EPYC), summing to 47 s.", "BoltzTraP2, band interpolation and search for valleys (16 atoms, 10 bands, 111 irreducible k-points): 3 s on 4 vCPUs (AMD EPYC).", "Together these used 4.0 vCPU-hours."]}}